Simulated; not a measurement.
{"formula": "Cs2Sn2SeS2", "space_group": "C2/m", "property": "band gap", "method": {"name": "HSE06, without phonons or spin–orbit coupling, but for the values that name the coupling", "program": "dft", "known_error": "In our tests on 27 semiconductors to which it gave under 1 eV, HSE06 missed the measured gap by 0.2 eV on average."}, "notes": ["HSE06's band edges were sought on its k-mesh, at points where the ground state's bands lie at or near their edges, and where its own levels pointed to a narrower gap. So a place that symmetry doesn't fix is usually taken from those bands, and is only rough.", "The change that spin–orbit coupling makes to the gap is from HSE06 made self-consistent with it.", "Coordinates of k are in the reciprocal axes of the conventional cell."], "structure": {"cell": {"a": 13.615, "b": 3.99, "c": 10.055, "beta": 122.24}, "sites": [["Cs", "4i", 0.4452, 0, 0.6655], ["Sn", "4i", 0.2284, 0, 0.1198], ["Se", "2a", 0, 0, 0], ["S", "4i", 0.1962, 0, 0.6797]], "relaxed_in": "r²SCAN+rVV10", "starting_structure": "a calculated one from the Alexandria database"}, "values": {"band_gap_eV": 0.94, "gap_type": "indirect", "valence_top_at": "near k = (0, 0.11, 0)", "conduction_bottom_at": "zone-boundary point k = (1, 0, 0)", "least_direct_gap_eV": 1.07, "least_direct_gap_at": "Γ", "band_gap_with_spin_orbit_eV": 0.92, "least_direct_gap_with_spin_orbit_eV": 1.05}, "ground_state": {"method": "r²SCAN+rVV10", "program": "dft", "energy_above_hull_meV_per_atom": 59, "band_gap_eV": 0.71, "band_gap_with_spin_orbit_eV": 0.7, "magnetic_order": "none"}, "run_times": {"this_property": ["HSE06 single point with band energies, 2 runs (7 atoms): 7 s (24 k-points, bands at 2 k-points) and 20 s (81 k-points, bands at 6 k-points) on 16 vCPUs (Intel Xeon).", "HSE06+SOC single point with band energies (7 atoms, 24 k-points, bands at 2 k-points): 64 s on 16 vCPUs (Intel Xeon).", "Together these used 24 vCPU-minutes."]}}